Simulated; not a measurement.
{"formula": "Gd2Zr2O7", "space_group": "Fd-3m", "property": "surface energy and band edges", "of": {"face": "(1 1 1)", "terminations": ["3 O, with GdZr3 at 0.54 Å beneath it as cut", "3 O, with O at 0.23 Å beneath it as cut"]}, "method": {"name": "r²SCAN on a slab", "program": "dft"}, "notes": ["The cut breaks 8.3 Gd–O (2.29 to 2.54 Å) and 6.2 Zr–O (2.09 Å) bonds per nm², for the two new faces together.", "The slab's two sides differ, so its energy and stress are their means, and any pair of numbers is in the order of the terminations.", "The slab is bare and stoichiometric. A learned potential (PET-OMat, with Tb for Gd) chose its cut.", "The remaining notes are on the crystal's structure and ground state.", "The gap in r²SCAN is typically 20 to 30% too narrow, by our tests.", "r²SCAN can choose the wrong magnetic order, or give one to a crystal that really has none."], "caution": "Some of these results are doubtful; see the notes after them.", "values": {"mean_surface_energy_J_per_m2": null, "ionisation_energy_eV": null, "electron_affinity_eV": null}, "structure": {"origin_choice": 2, "cell": {"a": 10.572}, "sites": [["Gd", "16c", 0, 0, 0], ["Zr", "16d", 0.5, 0.5, 0.5], ["O", "8a", 0.125, 0.125, 0.125], ["O", "48f", 0.4122, 0.125, 0.125]], "relaxed_in": "r²SCAN", "starting_structure": "a calculated one from the Materials Project", "slab": {"atoms": 66, "thickness_A": 18.3, "surface_cell": {"a": 7.48, "b": 7.48, "gamma": 120.0}}}, "ground_state": {"method": "r²SCAN", "program": "dft", "energy_above_hull_meV_per_atom": 19, "magnetic_order": "antiferromagnetic"}, "notes_on_the_results": {"notes": ["As cut, the slab has an electric field inside, from a polar cut or from charge that passes between its sides, and it wasn't relaxed. Another termination of this face needn't have one. Such a field tilts a slab's levels, and makes its energy depend on its thickness. So its figures are unreliable, and none is given as a value.", "The remaining notes are on the crystal's structure and ground state.", "Learned potentials relaxed some other structures of this formula and put them higher, and DFT didn't calculate them, so one may still be lower."], "on_the_method": {"known_error": "None applies, since it gives no value."}}, "run_times": {"this_property": ["The learned potential PET-OMat, first guess at the structure, which DFT may not use (22 atoms): 6 s on 4 vCPUs (Intel Xeon).", "The learned potential PET-OMat, screening and relaxations of candidate slabs, 6 runs: from 16 s (at most 96 atoms) to 4.7 min (at most 200 atoms, 4 faces) on 16 vCPUs, summing to 16 min.", "r²SCAN single point, 16 runs (spin-polarised): from 23 s (22 atoms, 90 k-points) to 29 min (176 atoms, 9 k-points, cell with vacuum) on 16 vCPUs (AMD EPYC), summing to 1.9 h.", "r²SCAN single point, 6 runs (spin-polarised, cell with vacuum): from 15 min (110 atoms, 48 k-points) to 1.7 h (176 atoms, 32 k-points) on 32 vCPUs, summing to 4.7 h.", "r²SCAN single point (22 atoms, 36 k-points, spin-polarised): 27 s on 4 vCPUs (AMD EPYC).", "r²SCAN single point, 2 runs (spin-polarised): 48 s (44 atoms, 24 k-points) and 56 s (22 atoms, 704 k-points) on 16 vCPUs.", "r²SCAN single point, 2 runs (spin-polarised): 5 s (44 atoms, 72 k-points) and 5 s (66 atoms, 6 k-points, cell with vacuum) on one H100 GPU.", "r²SCAN single point, 2 runs (22 atoms, spin-polarised): 26 s (42 k-points) and 88 s (72 k-points) on 4 vCPUs.", "r²SCAN relaxation in a fixed cell, 5 runs (spin-polarised, cell with vacuum): from 3.1 min (110 atoms, 3 k-points, 8 steps) to 12 min (176 atoms, 3 k-points, 15 steps) on 16 vCPUs (AMD EPYC), summing to 39 min.", "r²SCAN relaxation in a fixed cell (132 atoms, 15 k-points, spin-polarised, cell with vacuum, 6 steps): 12 min on 32 vCPUs (AMD EPYC).", "r²SCAN single point with band energies (132 atoms, 40 k-points, bands at 17 k-points, spin-polarised, cell with vacuum): 32 min on 32 vCPUs (Intel Xeon).", "r²SCAN single point with band energies, 2 runs (22 atoms, bands at 1 k-point, spin-polarised): 14 s (16 k-points) and 17 s (3×3×3 k-mesh) on 4 vCPUs (AMD EPYC).", "r²SCAN single point with band energies, 2 runs (6 k-points, spin-polarised, cell with vacuum): 5.7 min (110 atoms, bands at 17 k-points) and 25 min (176 atoms, bands at 11 k-points) on 16 vCPUs.", "HSE06 single point (22 atoms, 16 k-points, spin-polarised): 21 s on 16 vCPUs (AMD EPYC).", "HSE06 single point (88 atoms, 6 k-points, spin-polarised, cell with vacuum): 9.4 min on 32 vCPUs (AMD EPYC).", "r²SCAN relaxation in a fixed cell (66 atoms, 6 k-points, spin-polarised, cell with vacuum, 7 steps): 8 s on one H100 GPU.", "Together these used 233 vCPU-hours and 17 s of an H100.", "These runs were for 8 cuts of its faces together."]}}